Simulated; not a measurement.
{"material": "amorphous Al₇₀Sr₃₀ oxide", "nominal_atomic_percent": {"Al": 29.79, "O": 57.45, "Sr": 12.77}, "how_its_cells_were_made": "The learned potential PET-MAD-S 1.6 cooled 6 melts of about 101 atoms (starting temperature 3500 to 4000 K) at 76 to 89 K/ps, with its pressure corrected to DFT's, to 45% of their starting temperature, and then to 300 K in a few ps. VASP, in r²SCAN+rVV10 without spin, then relaxed each glass's atoms and volume at 0 K. Springs kept the hot anions from pairing. So fast a quench leaves more disorder than a real glass has, and the composition may really crystallise or unmix.", "cell": "Number 4 of 6. One cell's values scatter about the glass's.", "atoms_in_the_cell": {"Al": 30, "O": 58, "Sr": 13}, "structure": {"method": "A learned potential's quench, last relaxed in r²SCAN+rVV10 by our DFT code.", "cubic_cell_side_angstrom": 10.971, "positions_angstrom": {"Al": [[6.95, 10.12, 9.57], [10.89, 0.76, 5.56], [2.41, 1.48, 8.06], [10.09, 9.48, 1.52], [6.96, 7.01, 8.67], [5.72, 5.57, 0.37], [9.61, 9.23, 6.75], [3.23, 3.41, 4.55], [8.41, 0.85, 0.57], [7.29, 3.13, 10.1], [3.22, 7.57, 1.38], [1.95, 2.59, 10.72], [6.43, 9.63, 6.96], [1.38, 9.77, 7.57], [9.95, 7.28, 4.35], [4.96, 10.09, 1.39], [1.6, 5.45, 9.91], [5.73, 7.12, 2.85], [7.87, 4.94, 1.63], [5.41, 9.85, 4.16], [2.03, 6.17, 3.85], [2.09, 10.46, 0.44], [0.81, 3.37, 6.34], [3.05, 0.51, 5.44], [3.29, 4.66, 1.47], [10.0, 3.55, 0.03], [10.1, 7.8, 9.49], [3.62, 8.36, 5.88], [6.41, 4.36, 4.44], [6.89, 7.17, 5.5]], "O": [[10.05, 8.51, 0.08], [2.31, 5.85, 0.51], [8.48, 6.51, 4.83], [2.77, 7.05, 5.15], [10.56, 0.05, 4.02], [0.86, 2.06, 7.49], [1.26, 1.01, 10.88], [5.66, 6.38, 9.75], [2.85, 1.69, 4.17], [6.91, 6.44, 1.66], [9.74, 0.03, 6.69], [0.1, 2.44, 5.0], [9.0, 3.21, 9.57], [8.44, 10.88, 10.02], [7.5, 3.73, 5.66], [0.8, 10.1, 1.63], [6.25, 10.69, 5.46], [9.6, 4.69, 1.37], [0.7, 3.87, 10.36], [6.29, 0.04, 8.16], [10.6, 8.32, 5.62], [7.95, 8.8, 6.36], [9.78, 1.97, 0.77], [7.27, 3.95, 2.94], [8.69, 6.97, 8.9], [2.06, 10.84, 8.74], [8.76, 10.59, 1.73], [2.99, 2.58, 9.29], [6.25, 3.09, 8.72], [6.44, 8.38, 4.0], [5.77, 10.87, 2.77], [2.73, 5.82, 8.67], [0.25, 6.05, 4.04], [9.96, 8.32, 2.9], [1.45, 10.79, 6.03], [2.84, 4.68, 3.3], [3.7, 1.27, 6.87], [4.76, 4.07, 0.63], [6.94, 1.83, 0.31], [2.01, 7.39, 2.6], [3.62, 0.23, 1.02], [2.75, 8.77, 0.14], [10.65, 4.62, 6.62], [5.26, 8.35, 6.4], [3.68, 9.88, 4.81], [2.47, 3.07, 1.33], [2.57, 8.57, 7.26], [5.84, 6.04, 4.36], [6.58, 8.69, 8.63], [4.58, 8.57, 2.23], [6.67, 6.24, 7.11], [4.45, 6.26, 1.67], [4.99, 3.31, 4.59], [0.28, 6.51, 9.61], [7.24, 4.61, 0.03], [2.42, 4.01, 5.98], [5.74, 10.01, 10.81], [10.75, 8.99, 8.18]], "Sr": [[5.17, 2.21, 2.23], [10.37, 0.94, 9.12], [0.7, 1.56, 2.46], [4.56, 4.67, 7.86], [4.04, 8.17, 9.18], [1.09, 6.5, 6.97], [8.31, 10.2, 4.0], [9.5, 4.18, 4.34], [0.06, 6.63, 1.31], [1.24, 9.29, 3.88], [4.91, 1.27, 9.86], [6.19, 1.87, 6.52], [8.57, 4.71, 7.63]]}}, "density": {"method": "The volume that VASP's r²SCAN+rVV10 gave after the learned potential's quench.", "known_error": "It was 4% from the measured density (root mean square) in 45 oxide glasses and dense films.", "g_per_cm3": 3.62}, "thermal_conductivity": {"method": "Calculated by the harmonic theory of Allen and Feldman, in r²SCAN+rVV10 without spin, by our plane-wave PAW DFT code. That relaxed the cell's atoms again at its volume, to 0.003 eV/Å, and found its force constants by perturbation theory, at 500 eV and Γ. They were interpolated to 4×4×4 wavevectors, with the long-ranged forces of the Born charges. A mode's diffusivity sums its couplings to the others by the heat flux, and we gave that sum's delta function a Gaussian's standard deviation of 1.3 meV, which is four spacings of the lower half of the modes. The modes have Bose–Einstein statistics, and the structure is frozen at every temperature. Anharmonicity, the long free paths of sound waves, any electrons' heat and a film's interfaces are left out.", "known_error": "It usually reads low, and it failed its check on films. For about 55 bulk oxide glasses at room temperature, it gave a median 0.8 of the measured value, and 0.65 to 1.1 for eight in ten. About a quarter of those were measured as diffusivities, which we multiplied by our own heat capacities. For 19 oxide and nitride films the median was 0.8 too, but that range was 0.5 to 1.6, and it predicted the changes between one laboratory's films no better than assuming none. In–Zn and In–Ga–Zn oxides read 0.45 to 0.75, and no oxide of Hf or Zr could be checked. Other temperatures are nearly unchecked, and the cold values can be much lower still, as Si₃N₄'s was at 100 K.", "at_300_k_w_per_m_k": 0.934, "along_x_y_and_z_at_300_k_w_per_m_k": [0.929, 0.908, 0.965], "by_temperature_w_per_m_k": {"100 K": 0.434, "150 K": 0.624, "200 K": 0.762, "250 K": 0.862, "300 K": 0.934, "400 K": 1.03, "500 K": 1.08, "600 K": 1.11}}, "dielectric_response": {"method": "Perturbation theory in r²SCAN+rVV10 by our DFT code, on a shifted 2×2×2 mesh, with the ions' part from the harmonic modes at Γ. One soft mode can dominate that part in a cell.", "known_error": "These weren't themselves checked against measurements. In 356 oxide cells both constants were a median 2% above those of a method in VASP, whose static constant erred by about 25% against measured oxides. That one was 1.6 to 1.8 times too high for five of nine films with much La or Zr, and only 0.4 to 0.6 of the four highest measured constants, those of Nb₂O₅, SrTa₂O₆, LaLuO₃ and a bismuth borate.", "electronic_dielectric_constant": 2.87, "static_dielectric_constant": 10.1, "mean_born_charges_e": {"Al": 2.6, "O": -1.89, "Sr": 2.42}}, "run_times": ["r²SCAN+rVV10 relaxation, perturbation theory with a field and Allen–Feldman sums in our DFT code (101 atoms): 341 s on 16 vCPUs (AMD EPYC)."]}